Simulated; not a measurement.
{"formula": "Cd5GeCl12", "space_group": "C2/m", "property": "refractive index and optical absorption", "method": {"name": "r²SCAN+rVV10 by independent particles, moved to HSE06's gap, without excitons, local fields, phonons or spin–orbit coupling", "program": "dft", "known_error": "In our tests on 54 crystals with direct gaps over 1.2 eV, it missed the refractive index measured below the gap by 3% on average, while Abbe numbers were about a quarter too high, and absorption near the edge was often only half the measured."}, "notes": ["Local fields would lower the index and the absorption most for light polarised perpendicular to its layers. In our tests on four layered semiconductors, that index less the one within the layers was 0.2 to 0.6 too high, so a large birefringence may be half the real one, and a small one many times too small or of the wrong sign.", "The onsets share the error of HSE06's gap. In our tests on 31 oxides and halides of Zn, Cd, Ga, In, Ge, Sn or Sb, HSE06's gap was nearly always narrower than the measured one, by 0.55 eV on average.", "The remaining notes are on the crystal's structure and ground state.", "The gap of a halide in r²SCAN+rVV10 is typically 25 to 35% too narrow, by our tests."], "structure": {"cell": {"a": 6.653, "b": 11.524, "c": 11.854, "beta": 100.78}, "sites": [["Cd", "2a", 0, 0, 0], ["Cd", "4g", 0, 0.3334, 0], ["Cd", "4h", 0, 0.1667, 0.5], ["Ge", "2d", 0, 0.5, 0.5], ["Cl", "4i", 0.2034, 0, 0.6247], ["Cl", "4i", 0.3745, 0, 0.1231], ["Cl", "8j", 0.1258, 0.1666, 0.8772], ["Cl", "8j", 0.2106, 0.3309, 0.6247]], "relaxed_in": "r²SCAN+rVV10", "starting_structure": "a calculated one from the Alexandria database"}, "values": {"refractive_index_at_long_wavelengths": 1.92, "electronic_permittivity": 3.68, "refractive_index_at_589_nm": 1.97, "refractive_index_at_589_nm_by_polarisation": {"perpendicular to the ab plane": 1.93, "along b": 1.98, "along a": 1.98}, "birefringence_at_long_wavelengths": 0.055, "birefringence_at_589_nm": 0.059, "abbe_number": 28, "onset_of_direct_absorption_at_1_per_μm_eV": 4.16, "onset_above_band_gap_eV": 0.19, "onset_of_direct_absorption_at_10_per_μm_eV": 5.03, "direct_absorption_at_589_nm_per_μm": 0, "efficiency_of_an_ideal_solar_cell_0.5_μm_thick_by_direct_absorption_percent": 0.0}, "ground_state": {"method": "r²SCAN+rVV10", "program": "dft", "energy_above_hull_meV_per_atom": 18, "magnetic_order": "none"}, "notes_on_the_results": {"notes": ["Every transition is moved up by 0.66 eV, which makes the least direct gap 4.04 eV, as in HSE06. The band gap in HSE06 is 3.97 eV, and without phonons nothing is absorbed between the two. The calculated cell is nearly 3 copies of a smaller one, whose bands it folds together, so the least direct gap here may be an indirect gap of that smaller cell.", "The transition across r²SCAN+rVV10's least direct gap, at Γ in this cell's folded zone, is forbidden or nearly so: its Kane energy 2|p|²/m is under 0.01 eV. The first transition at that point whose mean Kane energy is 1 eV or more lies 1.21 eV higher.", "Some polarisation reaches 1 per μm at 4.12 eV, and at 4.31 eV all of them do, a spread of 0.19 eV. The first polarisation lies perpendicular to the ab plane and the last along a, 89° apart.", "Up to 11 eV, the mean ε₂, smoothed by 0.1 eV, has peaks of 2.9 at 5.5 eV, 6.2 at 7.5 eV, 4.8 at 8.6 eV and 4.0 at 9.6 eV."]}, "run_times": {"this_property": ["HSE06 single point with band energies (18 atoms, 12 k-points, bands at 5 k-points): 25 s on 16 vCPUs (Intel Xeon).", "r²SCAN+rVV10 single point with independent-particle optics (18 atoms, 45 k-points, 181 bands, k·p interpolation between the k-points): 38 s on 16 vCPUs (Intel Xeon).", "r²SCAN+rVV10 single point with independent-particle optics (18 atoms, 45 k-points, 1 k-point for the optics, 36 empty bands): 20 s on 16 vCPUs (Intel Xeon).", "Together these used 22 vCPU-minutes."]}}